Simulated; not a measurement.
{"formula": "K3ZnF6", "space_group": "P2_1/c", "property": "band gap", "method": {"name": "HSE06, without phonons or spin–orbit coupling", "program": "dft", "known_error": "We have no test on such magnets, and in our tests on 44 magnetic insulators of 3d metals HSE06 missed the measured gap by 0.7 eV on average."}, "notes": ["The least direct gap is taken within one spin.", "HSE06's band edges were sought on its k-mesh, at points where the ground state's bands lie at or near their edges, and where its own levels pointed to a narrower gap. So a place that symmetry doesn't fix is usually taken from those bands, and is only rough.", "Coordinates of k are in the reciprocal axes of the conventional cell.", "The remaining notes are on the crystal's structure and ground state.", "Without a U, r²SCAN can turn an insulating oxide or halide with moments into a metal.", "r²SCAN can give a metal moments that are too large, or that the real one lacks, and can choose the wrong order."], "caution": "The crystal's structure or ground state is in some doubt; see the notes after the results.", "values": {"band_gap_eV": 1.08, "gap_type": "indirect", "valence_top_at": "zone-boundary point k = (0.5, 0, −1)", "conduction_bottom_at": "Γ", "least_direct_gap_eV": 1.19, "least_direct_gap_at": "near k = (0.39, 0, −0.39)", "sizes_of_the_largest_moments_within_atomic_spheres_μB": {"Zn": 0.32, "F": 0.21}}, "structure": {"cell": {"a": 6.076, "b": 6.31, "c": 10.502, "beta": 126.07}, "sites": [["K", "2a", 0, 0, 0], ["K", "4e", 0.267, 0.0509, 0.7479], ["Zn", "2d", 0.5, 0, 0.5], ["F", "4e", 0.1996, 0.0367, 0.2903], ["F", "4e", 0.2803, 0.6775, 0.0387], ["F", "4e", 0.3858, 0.2439, 0.0585]], "relaxed_in": "r²SCAN", "starting_structure": "a calculated one from the Alexandria database"}, "ground_state": {"method": "r²SCAN", "program": "dft", "energy_above_hull_meV_per_atom": 10, "band_gap_eV": 0.0, "magnetic_order": "ferromagnetic", "kind_of_order_is_decided_in_this_method": false}, "notes_on_the_results": {"notes": ["Both edges belong to the minority spin.", "The structure was relaxed as a metal's, since r²SCAN leaves it no gap.", "The remaining notes are on the crystal's structure and ground state.", "Another structure of this formula, one built by analogy with a form of K₃GaF₆, in space group I4/m, lies 8 meV per atom below the crystal.", "The magnetic order is undecided, since the lowest states are too close to rank with confidence."]}, "run_times": {"this_property": ["HSE06 single point with band energies, 3 runs (20 atoms, 54 k-points, spin-polarised): from 59 s (bands at 8 k-points) to 75 s (bands at 5 k-points) on 16 vCPUs (AMD EPYC), summing to 3.5 min."]}}